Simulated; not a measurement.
{"formula": "La3Ni3Zn", "space_group": "Cmcm", "property": "dilute substitutional solute", "of": {"solute": "Si"}, "method": {"name": "r²SCAN supercell, relaxed in a fixed cell and corrected for its strain", "program": "dft", "known_error": "In pure non-magnetic metals, plain r²SCAN missed 22 measured heats of solution by 0.13 eV on average and up to 0.5, 32 changes of volume by 0.6 Å³ and up to 3.8, with transition metals' the worst, and 18 bindings with a vacancy by 0.07 eV and up to 0.2, and all three heats at saturation were 0.3 to 0.7 eV too high; no compound was checked."}, "notes": ["One atom of Si took the place of one of Zn or Ni or La in a supercell of 70 atoms that repeats every 10.1 Å, and the atoms were relaxed in the fixed cell. Each of five unlike sites was calculated.", "An element's sites are numbered in the order in which the structure lists them."], "values": {"replaces": "Zn", "heat_of_solution_from_its_element_eV": -1.63, "chemical_potential_of_the_replaced_atom_for_that_heat_from_its_element_eV": -0.55, "heat_of_solution_at_saturation_eV": 0.22, "change_of_volume_Å3_per_solute_atom": -2.4}, "structure": {"cell": {"a": 4.284, "b": 10.061, "c": 13.655}, "sites": [["La", "4c", 0, 0.0067, 0.25], ["La", "8f", 0, 0.2877, 0.1043], ["Ni", "4c", 0, 0.7034, 0.25], ["Ni", "8f", 0, 0.4286, 0.5829], ["Zn", "4a", 0, 0, 0]], "relaxed_in": "r²SCAN", "starting_structure": "a calculated one from the Materials Project"}, "ground_state": {"method": "r²SCAN", "program": "dft", "energy_above_hull_meV_per_atom": 0, "magnetic_order": "none"}, "notes_on_the_results": {"notes": ["Its heat of solution on Zn is −1.63 eV, counted from Si (space group Fd-3m), so dissolving it gives off heat. That is for the growth of the host that favours the solute most, with a chemical potential, counted from the element at 0 K, of −0.55 eV for Zn, in equilibrium with solid LaNi from the Materials Project, solid La₁₁Ni₄Zn₉ from Alexandria and solid La₃Ni₄Zn₂ from OQMD. The heat would be −1.45 eV on Ni1, −0.92 eV on Ni2, −0.21 eV on La1 and 0.17 eV on La2, in the growth that favours each. At saturation the heat on Zn is 0.22 eV, with chemical potentials, counted from the elements at 0 K, of −1.85 eV for Si and −0.55 eV for Zn, in equilibrium with solid LaNi from the Materials Project, solid La₁₁Ni₄Zn₉ from Alexandria, solid La₃Ni₄Zn₂ from OQMD and solid La₃Ni₃Si₂ from Alexandria. That heat depends on how stable solid La₁₁Ni₄Zn₉, solid La₃Ni₄Zn₂ and solid La₃Ni₃Si₂ really are, for which only a predicted structure was used. The higher the heat at saturation, the less dissolves.", "With the Si on Zn, relaxing moves the nearest atoms: 4 Ni by 0.06 Å inwards. The Si stays on the site, and as nearest neighbours has 4 Ni at 2.47 Å. By the cell's stress and the host's bulk modulus, each atom of Si would shrink the crystal by 2.4 Å³, or 11% of a mean atom's volume. This state has no moments, and no run started with one on the solute.", "On Ni1 the Si would change the volume by +6.4 Å³, and has 2 Ni at 2.43 Å and 7 La at 3.00 to 3.29 Å. On Ni2 it would change the volume by +6.4 Å³, and has 2 Zn at 2.53 Å, 2 Ni at 2.55 to 2.78 Å and 2 La at 3.07 Å. On La1 it would change the volume by −9.9 Å³, and has 7 Ni at 2.37 to 3.83 Å, 2 Zn at 3.13 to 4.09 Å and 6 La at 3.17 to 3.45 Å. On La2 it would change the volume by −13.3 Å³, ends 0.59 Å off the site, and has 5 Ni at 2.27 to 2.61 Å.", "No site between the atoms was calculated. Each cell was relaxed again after the Si had been pushed 0.3 Å off its place, so that no symmetry could hold it. That lowered the cell's energy by 0.03 eV for the lone Si on La1, and the results above are for that form. A lower form may still have been missed. Zero-point motion and the entropy of vibrations are left out."]}, "run_times": {"this_property": ["Choice of a supercell: 4 s on 16 vCPUs (AMD EPYC).", "r²SCAN single point, 19 runs: from 95 s (14 atoms, 600 k-points) to 17 min (70 atoms, 18 k-points, spin-polarised) on 16 vCPUs, summing to 1.9 h.", "r²SCAN relaxation in a fixed cell, 16 runs (70 atoms, 18 k-points): from 69 s (5 steps) to 4.1 min (10 steps) on 16 vCPUs (AMD EPYC), summing to 38 min.", "Together these used 41 vCPU-hours.", "Its runs, timed or not, include those on the perfect crystal, but not any shared ones behind its elements' energies and its competing phases."]}}